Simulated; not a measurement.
{"formula": "AsBr5Cl6", "space_group": "P-1", "property": "refractive index and optical absorption", "method": {"name": "r²SCAN+rVV10 by independent particles, moved to HSE06's gap, without excitons, local fields, phonons or spin–orbit coupling", "program": "dft", "known_error": "In our tests on 54 crystals with direct gaps over 1.2 eV, it missed the refractive index measured below the gap by 3% on average, while Abbe numbers were about a quarter too high, and absorption near the edge was often only half the measured."}, "notes": ["Local fields would lower the index and the absorption most for light polarised perpendicular to its chains.", "The onsets share the error of HSE06's gap. In our tests on 150 semiconductors to which it gave 1 to 4 eV, HSE06 missed the measured gap by 0.3 eV on average, and was up to about 1 eV too narrow in ionic ones.", "Coordinates of k are in the reciprocal axes of the conventional cell.", "The remaining notes are on the crystal's structure and ground state.", "The gap of a halide in r²SCAN+rVV10 is typically 25 to 35% too narrow, by our tests."], "structure": {"cell": {"a": 7.101, "b": 7.249, "c": 7.891, "alpha": 87.17, "beta": 58.1, "gamma": 85.48}, "sites": [["As", "1a", 0, 0, 0], ["Br", "1h", 0.5, 0.5, 0.5], ["Br", "2i", 0.1742, 0.3324, 0.2823], ["Br", "2i", 0.3861, 0.5911, 0.2507], ["Cl", "2i", -0.0275, 0.3006, 0.9401], ["Cl", "2i", 0.0524, 0.9408, 0.6856], ["Cl", "2i", 0.3694, 0.0085, 0.8509]], "relaxed_in": "r²SCAN+rVV10", "starting_structure": "a calculated one from the Alexandria database"}, "values": {"refractive_index_at_long_wavelengths": 2.23, "electronic_permittivity": 4.96, "refractive_index_at_589_nm": 2.5, "refractive_index_at_589_nm_by_polarisation": {"at 60° from a": 1.92, "at 43° from c": 2.47, "at 42° from a": 2.99}, "birefringence_at_long_wavelengths": 0.801, "birefringence_at_589_nm": 1.062, "abbe_number": null, "onset_of_direct_absorption_at_1_per_μm_eV": 2.15, "onset_above_band_gap_eV": 0.14, "onset_of_direct_absorption_at_10_per_μm_eV": 3.0, "direct_absorption_at_589_nm_per_μm": 0, "efficiency_of_an_ideal_solar_cell_0.5_μm_thick_by_direct_absorption_percent": 17.1}, "ground_state": {"method": "r²SCAN+rVV10", "program": "dft", "energy_above_hull_meV_per_atom": 39, "magnetic_order": "none"}, "notes_on_the_results": {"notes": ["Every transition is moved up by 0.91 eV, which makes the least direct gap 2.12 eV, as in HSE06. The band gap in HSE06 is 2.01 eV, and without phonons nothing is absorbed between the two.", "The transition across r²SCAN+rVV10's least direct gap, at a point near k = (0.22, 0.11, 0.16), is weak: its Kane energy 2|p|²/m is 0.01 eV, as a mean over polarisations. The first transition at that point whose mean Kane energy is 1 eV or more lies 2.03 eV higher.", "The polarisations' onsets lie close together: their spread, from where one reaches 1 per μm to where all do, is 0.03 eV.", "Up to 9 eV, the mean ε₂, smoothed by 0.1 eV, has peaks of 8.6 at 4.1 eV and 3.5 at 7.4 eV.", "The mean index rises by 0.2097 from 656 to 486 nm, for an Abbe number of 7.2, which doesn't count, since the crystal absorbs at or near those wavelengths.", "Sunlight (AM1.5G) offers 14.4 mA/cm² above the band gap of 2.01 eV, of which a film 500 nm thick on a mirror, with no reflection at its front, absorbs 10.9 by direct transitions. With only the radiative loss of a perfect absorber with that gap, a film's efficiency would be 17.1%."]}, "run_times": {"this_property": ["HSE06 single point with band energies (12 atoms, 48 k-points, bands at 7 k-points): 33 s on 32 vCPUs (Intel Xeon).", "r²SCAN+rVV10 single point with independent-particle optics (12 atoms, 48 k-points, 107 bands, k·p interpolation between the k-points): 79 s on 4 vCPUs (Intel Xeon).", "r²SCAN+rVV10 single point with independent-particle optics (12 atoms, 48 k-points, 1 k-point for the optics, 20 empty bands): 15 s on 16 vCPUs (Intel Xeon).", "Together these used 27 vCPU-minutes."]}}